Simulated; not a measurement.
{"formula": "ZnNi2O4", "space_group": "I4_1/a", "property": "band gap", "method": {"name": "HSE06, without phonons or spin–orbit coupling", "program": "dft", "known_error": "In our tests on 44 magnetic insulators of 3d metals, HSE06 missed the measured gap, mostly an edge of absorption, by 0.7 eV on average, and was usually too wide."}, "notes": ["The least direct gap is taken within one spin.", "HSE06's band edges were sought on its k-mesh, at points where the ground state's bands lie at or near their edges, and where its own levels pointed to a narrower gap. So a place that symmetry doesn't fix is usually taken from those bands, and is only rough.", "HSE06 can hold up moments and open a false gap in a compound that is really a metal, as many with one d electron or a mixed valence are.", "Coordinates of k are in the reciprocal axes of the conventional cell.", "The remaining notes are on the crystal's structure and ground state.", "r²SCAN+U can choose the wrong magnetic order, or give one to a crystal that really has none."], "structure": {"origin_choice": 2, "cell": {"a": 5.861, "c": 8.013}, "sites": [["Zn", "4a", 0, 0.25, 0.125], ["Ni", "8d", 0, 0, 0.5], ["O", "16f", 0.0225, 0.0224, 0.7356]], "relaxed_in": "r²SCAN+U (U = 2.4 eV on Ni)", "starting_structure": "a calculated one from the Materials Project"}, "values": {"band_gap_eV": 1.72, "gap_type": "indirect", "valence_top_at": "Γ", "conduction_bottom_at": "near k = (0.69, 0.23, 0.01)", "least_direct_gap_eV": 2.13, "least_direct_gap_at": "near k = (0.27, 0.7, 0)", "sizes_of_the_largest_moments_within_atomic_spheres_μB": {"Ni": 0.88}}, "ground_state": {"method": "r²SCAN+U", "program": "dft", "energy_above_hull_meV_per_atom": 0, "band_gap_eV": 0.19, "magnetic_order": "ferromagnetic"}, "notes_on_the_results": {"notes": ["Both edges belong to the majority spin.", "The remaining notes are on the crystal's structure and ground state.", "The crystal's relaxation began in space group P-1 with 14 atoms in the primitive cell, and ended within 0.03 Å of the higher symmetry of space group I4_1/a."]}, "run_times": {"this_property": ["HSE06 single point with band energies, 3 runs (14 atoms, 48 k-points, spin-polarised): from 43 s (bands at 9 k-points) to 55 s (bands at 14 k-points) on 16 vCPUs (AMD EPYC), summing to 2.5 min."]}}